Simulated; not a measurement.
{"formula": "MnFeIr4Ga2", "space_group": "P4/mmm", "property": "Bader charges", "method": {"name": "r²SCAN, with Bader's analysis of the density", "program": "our DFT code", "known_error": "In our tests on over 100 crystals, our DFT code's and VASP's mean charges of an element differed by 0.01 e in the median, and by about 0.3 e at most, in perchlorates, where our DFT code's match a calculation with all the electrons."}, "notes": ["A Bader charge is not an oxidation state: in a salt it's usually smaller, and in an alloy it also counts how the atoms share the space.", "Our own script averages the atoms' charges, and gives any maximum of the density on a bond between two like atoms of a non-metal or metalloid to those atoms.", "Electrons between the atoms, as in an electride, count as an atom's unless the density has a maximum there.", "The values leave out spin–orbit coupling.", "The remaining notes are on the crystal's structure and ground state.", "r²SCAN can give a metal moments that are too large, or that the real one lacks, and can choose the wrong order."], "values": {"mean_charges_e": {"Mn": 0.97, "Fe": 0.9, "Ir": -0.87, "Ga": 0.82}, "mean_basin_volumes_Å3": {"Mn": 9.2, "Fe": 9.2, "Ir": 18.0, "Ga": 9.9}}, "structure": {"cell": {"a": 4.271, "c": 6.044}, "sites": [["Mn", "1a", 0, 0, 0], ["Fe", "1d", 0.5, 0.5, 0.5], ["Ir", "4i", 0, 0.5, 0.254], ["Ga", "1b", 0, 0, 0.5], ["Ga", "1c", 0.5, 0.5, 0]], "relaxed_in": "r²SCAN", "starting_structure": "a calculated one from the Open Quantum Materials Database"}, "ground_state": {"method": "r²SCAN", "program": "our DFT code", "energy_above_hull_meV_per_atom": 0, "magnetic_order": "ferromagnetic"}, "run_times": {"this_property": ["Our DFT code, r²SCAN single point with Bader charges (8 atoms, 768 k-points, spin-polarised): 58 s on 4 vCPUs (AMD EPYC)."]}}